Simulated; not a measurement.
{"formula": "PbTiO3", "space_group": "P4mm", "property": "relaxed structure and ground state", "method": {"name": "BEEF-vdW", "program": "VASP 6.6.1", "in_general": "The crystal is relaxed with density functional theory in VASP, a plane-wave PAW code, using BEEF-vdW, a nonlocal van der Waals functional that was trained on molecules, solids and surfaces, with spin. DFT starts from a learned potential's guess (PET-MAD or PET-OMat) where that lies near the starting structure, and from the starting structure too where the guess goes far. A few collinear magnetic orders are tried wherever a moment survives, and the relaxation keeps the starting symmetry unless such an order lowers it. All this is at 0 K, for perfectly ordered crystals, without zero-point energy, spin–orbit coupling or a Hubbard U. VASP gives the energies, forces and stresses, and our own optimiser moves the atoms and the cell, with the stress corrected for the finite cutoff.", "caveats": ["Spin–orbit coupling, which is left out, may narrow this gap. In our tests on 186 insulators with lead, pooled over methods from PBE and r²SCAN to hybrids and G₀W₀, it took 0.3 eV off the gap in the median, and up to 1.4."]}, "values": {"volume_Å3_per_atom": 14.28, "density_g_per_cm3": 7.05, "formation_energy_eV_per_atom": -2.349, "band_gap_eV": 2.06, "least_direct_gap_eV": 3.0, "magnetic_order": "none"}, "structure": {"cell": {"a": 3.856, "c": 4.801}, "sites": [["Pb", "1a", 0, 0, 0], ["Ti", "1b", 0.5, 0.5, 0.4427], ["O", "1b", 0.5, 0.5, 0.8049], ["O", "2c", 0.5, 0, 0.3321]], "relaxed_in": "BEEF-vdW", "starting_structure": "a measured one from the Crystallography Open Database", "before_relaxation": {"space_group": "P4mm", "cell": {"a": 3.899, "c": 4.15}, "sites": [["Pb", "1a", 0, 0, 0], ["Ti", "1b", 0.5, 0.5, 0.4618], ["O", "1b", 0.5, 0.5, 0.887], ["O", "2c", 0.5, 0, 0.385]]}}, "measured": ["Measured at 298 K: a = 3.899 Å and c = 4.150 Å (Yoshiasa et al., Acta Crystallographica B, 2016; COD 2107521). The relaxed volume is 13.2% larger. In the measured cell, the relaxed fractional coordinates put every atom within 0.18 Å of its measured place."], "notes_on_the_results": {"notes": ["Relaxed PbTiO₃: space group P4mm, 5 atoms in the primitive cell, 14.28 Å³ per atom, 7.05 g/cm³", "Neighbours: Pb has 8 O (4 at 2.50 and 4 at 2.88 Å). Ti has 5 O (1 at 1.74 and 4 at 2.00 Å) [TiO₅ square pyramid]. O1 has 1 Ti at 1.74 Å and 4 Pb at 2.88 Å. O2 has 2 Ti at 2.00 Å (149° apart) and 2 Pb at 2.50 Å. The shortest Pb–Ti distance is 3.46 Å, Pb–Pb 3.86 Å and Ti–Ti 3.86 Å.", "The strongest bonds, judged by their lengths, form layers, but the longer bonds between those, of which the shortest is Pb–O at 2.88 Å, add up to enough for the network to count as three-dimensional.", "Formation energy: −2.349 eV per atom, from fcc Pb (space group Fm-3m), hcp Ti (space group P6_3/mmc) and O₂ molecules.", "Magnetism: no moments survive from a start with parallel spins.", "Band gap (BEEF-vdW): 2.06 eV, indirect, from X to Z. The least direct gap is 3.00 eV, at X. Spin–orbit coupling, which is left out, may narrow this gap. In our tests on 186 insulators with lead, pooled over methods from PBE and r²SCAN to hybrids and G₀W₀, it took 0.3 eV off the gap in the median, and up to 1.4."]}, "run_times": {"this_calculation": ["VASP, BEEF-vdW single point (5 atoms, 64 k-points, spin-polarised, light settings): 33 s on 16 vCPUs (AMD EPYC).", "The learned potential PET-OMat, finite-difference Hessian to precondition DFT's relaxation, 3 runs (5 atoms): 8 to 9 s each on 4 vCPUs (AMD EPYC), summing to 26 s.", "VASP, BEEF-vdW relaxation, 3 runs (5 atoms): from 58 s (256 k-points, 3 steps) to 1.8 min (64 k-points, 6 steps) on 16 vCPUs, summing to 3.8 min.", "VASP, BEEF-vdW single point with band energies (5 atoms, 150 k-points, bands at 120 k-points): 52 s on 16 vCPUs (AMD EPYC).", "Together these used 85 vCPU-minutes."]}}